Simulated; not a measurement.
{"material": "amorphous SiO₂/largely crystalline HfO₂ with an oxide layer of 75% Sc and 25% Bi", "family": "dipole layers between amorphous silica and largely crystalline hafnia", "design": {"dopant": "Bi", "codopant": "Sc", "share": 75}, "added_cations_1e14_per_cm2": {"Bi": 1.81, "Sc": 5.44}, "method": "Learned potentials made this structure. NEP89 quenched the two films, and PET-MAD relaxed them, and then, with every mass set to 25 u, melted the middle of the stack at 5000 K, held it at 3200 K for 4.5 ps, cooled it to 1400 K in 9 ps and then to 100 K, and relaxed it. r²SCAN at 500 eV (PAW, Γ point, dipole correction) then relaxed it for up to 12 steps, towards 0.12 eV/Å. Atoms tagged 0 stayed where the potentials put them, and those tagged 2 moved as one body. The undoped stacks' and crystalline oxides' values were calculated beforehand in the DFT code, with the same PAW files. A threshold shift is the vacuum step of a blank, which is the same stack with a layer of HfO₂, less this stack's.", "check_against_measurements": "This method missed its check: for six elements, differences between mean shifts were 0.32 V off, where 0.25 was allowed and predicting no change gives 0.44. That supports a large change's direction, and not its size. The other quantities are unchecked. No measured shift was compared for Bi. Measured with Sc alone, in other stacks: −0.05 V for a whole film of its oxide, with fixed charge taken out (Adachi et al., ECS Transactions 11(4), 157, 2007).", "limits": "There is no silicon channel, gate metal or fixed charge, and the layer was put at the interface by hand. The potentials have no explicit long-range electrostatics. PET-MAD's energies favour large dipoles more than r²SCAN's do, so it probably exaggerates differences between layers. The slab's free faces can set its gap. The melt's height is fixed by an assumed volume for each oxide, which the added thickness mostly repeats.", "note": "This is one small glass. Its step scatters from glass to glass by 0.6 to 1.2 V, depending on the layer, so only the mean of many is a prediction. A state's shares are as the DFT code divides it among the atoms, and another division would give other shares.", "zero_of_the_shifts": "The blank only adds HfO₂ to HfO₂, which should shift nothing, yet its vacuum step lies 0.26 ± 0.05 V from that of the stack with no layer, for an unknown cause. So the zero of these shifts is unsure by about that much, and those from the blank were mostly more negative than the measured ones.", "threshold_shift_of_all_cells_V": {"mean": -0.292, "standard_error": 0.066, "cells": 126, "mean_from_the_stack_with_no_layer": -0.022}, "r2SCAN": {"vacuum_step_hafnia_less_silica_eV": -1.115, "slab_gap_eV": 3.821, "highest_filled_state_shares": {"O": 0.95, "Si": 0.0, "Hf": 0.05, "Sc": 0.0, "Bi": 0.0}, "lowest_empty_state_shares": {"O": 0.41, "Si": 0.01, "Hf": 0.05, "Sc": 0.11, "Bi": 0.43}, "threshold_shift_V": -0.58, "largest_force_left_eV_per_angstrom": 0.116, "dopants": {"Bi": {"effective_coordination_number": 4.22, "oxygen_bond_angstrom": 2.262, "share_of_its_oxygens_on_Si": 0.38, "share_of_its_oxygens_on_Hf": 0.75}, "Sc": {"effective_coordination_number": 4.74, "oxygen_bond_angstrom": 2.074, "share_of_its_oxygens_on_Si": 0.4, "share_of_its_oxygens_on_Hf": 0.68}}, "Si_O_Si_bridges": 41, "oxygens_on_one_Si": 14, "O_O_bonds": 0}, "structure_from_the_learned_potentials": {"cell_angstrom": [10.5, 10.5, 29.0], "elements": "O O O O O Si Si O O O O O O O Si O O Si O O O Si Si Si Si O O Si O O O Si O Si O O O O O O O Si O O O Si O Si O O Si Si O O Si O Si O O Si Si O O O Si O Si O O Si O Si O O O O Hf Hf O Hf Hf O O O O O O O O Hf O O Hf Hf O Hf O Hf Hf O O O Hf O Hf Hf O Hf O Hf O O O O Hf O Hf Hf O Hf O Hf O Hf O O O O O O O O O O O O O O O Hf Hf Hf O O O O Sc O O O Bi O Bi Sc Sc O O O O O O Sc Sc Sc", "tags": "00010000110000011110000101110100111110010010011010111110110100111001111021121221221111122221212221111121122211212212122211121112221211222121211211111111111111111111", "positions_angstrom": [[8.595, 2.858, 5.249], [7.49, 2.323, 7.559], [4.572, 2.184, 7.844], [5.162, 6.223, 11.554], [8.938, 7.068, 8.501], [7.246, 3.088, 6.15], [4.482, 1.883, 6.254], [7.182, 4.684, 6.433], [7.706, 1.322, 11.691], [4.708, 0.165, 9.532], [0.291, 10.341, 7.914], [3.583, 8.041, 5.797], [9.866, 8.601, 6.208], [5.073, 6.066, 6.362], [10.054, 2.414, 5.851], [8.221, 5.859, 10.705], [2.486, 6.029, 11.999], [4.798, 1.773, 9.392], [3.716, 2.274, 10.477], [5.875, 2.416, 5.57], [7.478, 7.368, 6.399], [3.532, 6.531, 6.401], [8.811, 2.454, 8.481], [7.292, 5.434, 14.988], [6.568, 6.095, 6.936], [8.58, 3.429, 9.766], [2.711, 1.649, 12.78], [3.902, 2.418, 12.089], [2.935, 6.519, 7.922], [3.551, 4.945, 9.862], [10.207, 0.818, 5.513], [3.209, 9.513, 6.385], [4.008, 4.014, 12.356], [0.879, 9.224, 11.175], [2.185, 9.731, 10.342], [3.72, 0.987, 15.217], [8.91, 1.109, 9.33], [2.65, 5.409, 5.588], [6.499, 6.269, 8.557], [6.181, 2.457, 9.897], [4.184, 0.282, 6.009], [2.167, 3.931, 6.129], [1.056, 5.574, 9.793], [8.343, 9.506, 8.026], [10.048, 2.59, 7.461], [7.667, 6.815, 9.573], [5.302, 1.823, 12.725], [9.527, 10.202, 8.923], [7.325, 3.559, 12.188], [0.786, 3.398, 5.425], [3.832, 5.32, 11.417], [3.443, 2.247, 16.196], [10.049, 9.635, 10.326], [4.284, 8.262, 10.284], [0.982, 6.095, 11.359], [2.064, 4.099, 7.763], [3.572, 9.497, 9.537], [6.095, 4.358, 14.695], [1.741, 9.798, 5.789], [7.528, 2.66, 10.743], [8.673, 8.107, 7.232], [3.147, 9.31, 7.987], [0.621, 7.644, 11.298], [7.306, 6.589, 13.811], [5.492, 7.822, 11.292], [3.262, 2.797, 5.724], [2.335, 5.307, 8.834], [6.89, 7.986, 10.439], [5.486, 8.517, 12.755], [6.889, 2.036, 12.93], [1.037, 9.766, 12.681], [0.245, 10.005, 6.324], [3.987, 2.758, 23.684], [5.101, 2.851, 19.932], [2.949, 3.667, 15.506], [1.546, 2.757, 23.745], [9.141, 0.895, 19.67], [2.695, 4.507, 23.319], [9.195, 8.007, 21.73], [1.902, 0.371, 14.074], [0.106, 6.256, 22.22], [9.236, 9.762, 23.68], [5.085, 6.221, 20.082], [2.53, 6.323, 19.855], [1.013, 6.128, 16.133], [2.581, 9.891, 19.318], [7.826, 9.939, 19.53], [9.235, 2.761, 23.683], [6.794, 2.759, 23.737], [2.694, 1.007, 23.318], [6.475, 1.009, 21.919], [10.336, 6.378, 20.114], [7.941, 4.508, 23.312], [3.622, 4.57, 19.61], [1.545, 9.755, 23.743], [0.108, 2.758, 22.214], [9.198, 1.015, 21.727], [4.586, 4.912, 15.868], [0.996, 2.922, 18.374], [7.588, 7.948, 18.079], [2.383, 7.812, 17.8], [0.504, 1.592, 14.448], [2.694, 8.006, 23.32], [5.158, 0.83, 18.107], [1.003, 6.26, 18.42], [5.356, 6.259, 22.21], [6.471, 4.509, 21.921], [7.942, 8.008, 23.312], [6.536, 6.241, 16.209], [3.773, 1.006, 19.576], [3.947, 1.009, 21.733], [10.453, 5.32, 12.339], [6.795, 6.259, 23.736], [3.988, 9.761, 23.69], [8.972, 8.055, 19.585], [3.946, 8.013, 21.733], [3.689, 8.055, 19.581], [7.944, 1.009, 23.31], [1.223, 1.008, 21.929], [0.11, 9.756, 22.214], [2.186, 4.542, 18.114], [8.796, 4.464, 19.659], [2.565, 2.696, 19.809], [5.357, 2.758, 22.211], [7.854, 2.526, 19.66], [7.829, 6.252, 19.896], [10.347, 2.731, 20.062], [1.221, 4.509, 21.933], [1.547, 6.256, 23.751], [3.99, 6.259, 23.687], [10.358, 9.731, 20.091], [6.795, 9.76, 23.738], [7.423, 1.412, 17.113], [5.031, 7.934, 18.137], [9.192, 4.515, 21.728], [3.943, 4.513, 21.73], [9.236, 6.258, 23.692], [7.325, 4.465, 18.144], [1.223, 8.003, 21.931], [6.399, 6.342, 18.417], [5.356, 9.76, 22.215], [6.353, 2.695, 18.289], [4.04, 6.769, 15.182], [6.472, 8.01, 21.921], [6.066, 9.465, 15.851], [4.997, 2.761, 16.529], [1.093, 9.59, 17.994], [1.594, 9.522, 15.747], [4.766, 4.95, 17.875], [10.388, 2.993, 16.505], [0.506, 4.368, 14.958], [10.2, 4.638, 18.304], [9.449, 1.179, 15.916], [5.804, 7.908, 14.607], [2.286, 7.633, 15.843], [2.539, 1.76, 17.443], [10.344, 8.02, 18.084], [5.026, 9.714, 20.101], [10.413, 0.887, 18.012], [8.754, 4.769, 14.765], [7.312, 1.588, 14.389], [8.464, 5.376, 12.497], [6.272, 9.532, 18.229], [5.899, 0.902, 15.723]]}, "structure_after_r2SCAN": {"cell_angstrom": [10.5, 10.5, 29.0], "elements": "O O O O O Si Si O O O O O O O Si O O Si O O O Si Si Si Si O O Si O O O Si O Si O O O O O O O Si O O O Si O Si O O Si Si O O Si O Si O O Si Si O O O Si O Si O O Si O Si O O O O Hf Hf O Hf Hf O O O O O O O O Hf O O Hf Hf O Hf O Hf Hf O O O Hf O Hf Hf O Hf O Hf O O O O Hf O Hf Hf O Hf O Hf O Hf O O O O O O O O O O O O O O O Hf Hf Hf O O O O Sc O O O Bi O Bi Sc Sc O O O O O O Sc Sc Sc", "tags": "00010000110000011110000101110100111110010010011010111110110100111001111021121221221111122221212221111121122211212212122211121112221211222121211211111111111111111111", "positions_angstrom": [[8.595, 2.858, 5.249], [7.49, 2.323, 7.559], [4.572, 2.184, 7.844], [5.157, 6.234, 11.545], [8.938, 7.068, 8.501], [7.246, 3.088, 6.15], [4.482, 1.883, 6.254], [7.182, 4.684, 6.433], [7.734, 1.37, 11.71], [4.761, 0.146, 9.514], [0.291, 10.341, 7.914], [3.583, 8.041, 5.797], [9.866, 8.601, 6.208], [5.073, 6.066, 6.362], [10.054, 2.414, 5.851], [8.207, 5.836, 10.659], [2.493, 5.984, 12.0], [4.832, 1.756, 9.378], [3.745, 2.255, 10.453], [5.875, 2.416, 5.57], [7.478, 7.368, 6.399], [3.532, 6.531, 6.401], [8.811, 2.454, 8.481], [7.17, 5.478, 14.86], [6.568, 6.095, 6.936], [8.604, 3.435, 9.763], [2.671, 1.692, 12.722], [3.91, 2.409, 12.063], [2.935, 6.519, 7.922], [3.562, 4.94, 9.844], [10.207, 0.818, 5.513], [3.209, 9.513, 6.385], [4.053, 4.001, 12.319], [0.919, 9.251, 11.129], [2.223, 9.809, 10.334], [3.623, 1.026, 15.126], [8.91, 1.108, 9.327], [2.65, 5.409, 5.588], [6.499, 6.269, 8.557], [6.209, 2.446, 9.879], [4.184, 0.282, 6.009], [2.167, 3.931, 6.129], [1.055, 5.537, 9.792], [8.343, 9.506, 8.026], [10.048, 2.59, 7.461], [7.659, 6.824, 9.562], [5.298, 1.804, 12.733], [9.527, 10.202, 8.923], [7.287, 3.607, 12.147], [0.786, 3.398, 5.425], [3.845, 5.31, 11.397], [3.344, 2.308, 16.077], [10.061, 9.638, 10.321], [4.272, 8.237, 10.229], [1.008, 6.107, 11.336], [2.064, 4.099, 7.763], [3.592, 9.512, 9.523], [5.971, 4.416, 14.551], [1.741, 9.798, 5.789], [7.541, 2.682, 10.732], [8.673, 8.107, 7.232], [3.147, 9.31, 7.987], [0.742, 7.665, 11.197], [7.23, 6.64, 13.689], [5.47, 7.828, 11.258], [3.262, 2.797, 5.724], [2.335, 5.307, 8.834], [6.89, 7.991, 10.436], [5.413, 8.579, 12.687], [6.879, 2.106, 12.913], [1.029, 9.753, 12.649], [0.245, 10.005, 6.324], [3.827, 2.807, 23.497], [4.951, 2.898, 19.736], [2.812, 3.699, 15.358], [1.386, 2.806, 23.558], [8.976, 0.946, 19.492], [2.535, 4.556, 23.132], [9.035, 8.055, 21.544], [1.797, 0.452, 14.005], [-0.054, 6.305, 22.034], [9.076, 9.811, 23.494], [4.922, 6.272, 19.903], [2.368, 6.375, 19.675], [0.926, 6.171, 15.957], [2.435, 9.953, 19.164], [7.677, 9.98, 19.38], [9.075, 2.81, 23.496], [6.634, 2.808, 23.551], [2.534, 1.056, 23.131], [6.315, 1.058, 21.733], [10.163, 6.393, 19.923], [7.781, 4.557, 23.125], [3.463, 4.632, 19.428], [1.385, 9.804, 23.556], [-0.052, 2.807, 22.028], [9.038, 1.064, 21.54], [4.44, 4.978, 15.693], [0.842, 2.964, 18.215], [7.428, 8.001, 17.908], [2.219, 7.876, 17.647], [0.367, 1.663, 14.272], [2.534, 8.054, 23.134], [5.024, 0.888, 17.904], [0.851, 6.3, 18.24], [5.196, 6.308, 22.024], [6.311, 4.558, 21.734], [7.782, 8.057, 23.126], [6.401, 6.318, 16.047], [3.62, 1.07, 19.389], [3.787, 1.058, 21.546], [10.438, 5.414, 12.33], [6.635, 6.308, 23.549], [3.828, 9.81, 23.503], [8.81, 8.102, 19.406], [3.786, 8.062, 21.547], [3.534, 8.114, 19.398], [7.784, 1.058, 23.123], [1.063, 1.057, 21.742], [-0.05, 9.805, 22.027], [2.025, 4.578, 17.947], [8.654, 4.547, 19.478], [2.411, 2.745, 19.654], [5.197, 2.807, 22.025], [7.715, 2.596, 19.528], [7.659, 6.31, 19.726], [10.197, 2.783, 19.883], [1.061, 4.558, 21.746], [1.387, 6.305, 23.564], [3.83, 6.308, 23.5], [10.209, 9.774, 19.898], [6.635, 9.808, 23.552], [7.343, 1.392, 17.031], [4.869, 7.994, 17.951], [9.032, 4.564, 21.541], [3.783, 4.562, 21.544], [9.076, 6.307, 23.505], [7.156, 4.516, 17.975], [1.063, 8.052, 21.745], [6.232, 6.399, 18.252], [5.196, 9.809, 22.028], [6.257, 2.723, 18.155], [3.912, 6.86, 15.052], [6.312, 8.059, 21.735], [5.955, 9.535, 15.73], [4.888, 2.85, 16.387], [0.925, 9.632, 17.879], [1.437, 9.621, 15.654], [4.574, 5.07, 17.681], [10.246, 2.996, 16.349], [0.404, 4.372, 14.829], [10.038, 4.683, 18.097], [9.323, 1.171, 15.767], [5.713, 7.945, 14.538], [2.146, 7.717, 15.692], [2.425, 1.82, 17.307], [10.177, 8.047, 17.903], [4.879, 9.77, 19.907], [10.286, 0.935, 17.863], [8.631, 4.801, 14.664], [7.307, 1.714, 14.389], [8.443, 5.434, 12.465], [6.126, 9.588, 18.072], [5.769, 0.956, 15.612]]}, "run_times": ["melt and quench of 2 cells with the learned potential PET-MAD, 64 runs (164 atoms): 3,296 to 5,388 s each on 4 vCPUs (AMD EPYC).", "r²SCAN relaxation, 126 runs (164 atoms): 92 to 1,962 s each on 16 vCPUs (AMD EPYC, Intel Xeon).", "HSE06 single point, 4 runs (164 atoms): 405 to 858 s each on 16 vCPUs (AMD EPYC, Intel Xeon)."]}